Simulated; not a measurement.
{"formula": "NaCuZn2Cl6", "space_group": "C2/c", "property": "electric field gradients and quadrupole couplings", "method": {"name": "r²SCAN+rVV10", "program": "dft", "known_error": "In our tests on 74 crystals, 83 quadrupole couplings of various elements lay typically 10% from the measured ones, and within 25% four times in five, though small ones can be far off."}, "notes": ["The gradients are for atoms at rest. Vzz is the tensor's principal value of largest size. A coupling is the size of eQVzz/h, for the isotope's tabulated quadrupole moment Q (Stone, IAEA, INDC(NDS)-0833, 2021). A site's number counts its element's sites in the structure's order.", "The remaining notes are on the crystal's structure and ground state.", "r²SCAN binds monovalent Cu in halides too weakly against divalent Cu and the metal, by 0.3 to 0.5 eV for each Cu atom in our tests against measurement. So it makes the real CuCl, CuBr and CuI unstable, and halides with less Cu too stable.", "r²SCAN+rVV10 puts Cu's and Ag's filled d levels too high, so such a compound's gap is typically 1 to 2 eV too narrow, and can close."], "caution": "Some of these results are doubtful; see the notes after them.", "values": {"sites": {"Na": {"Vzz_1e21_V_per_m2": -0.45, "asymmetry": 0.34, "isotope": "23Na", "quadrupole_coupling_size_MHz": 1.13, "highest_NQR_line_MHz": 0.577}, "Cu": {"Vzz_1e21_V_per_m2": -4.86, "asymmetry": 0.39, "Vzz_axis": "towards a neighbouring Cl", "isotope": "63Cu", "quadrupole_coupling_size_MHz": 25.9, "highest_NQR_line_MHz": 13.3}, "Zn": {"Vzz_1e21_V_per_m2": 1.66, "asymmetry": 0.66, "isotope": "67Zn", "quadrupole_coupling_size_MHz": 4.91, "highest_NQR_line_MHz": 1.37}, "Cl1": {"Vzz_1e21_V_per_m2": 11.9, "asymmetry": 0.68, "isotope": "35Cl", "quadrupole_coupling_size_MHz": 23.5, "highest_NQR_line_MHz": 12.7}, "Cl2": {"Vzz_1e21_V_per_m2": 11.0, "asymmetry": 0.18, "isotope": "35Cl", "quadrupole_coupling_size_MHz": 21.8, "highest_NQR_line_MHz": 10.9}, "Cl3": {"Vzz_1e21_V_per_m2": -11.5, "asymmetry": 0.89, "isotope": "35Cl", "quadrupole_coupling_size_MHz": 22.8, "highest_NQR_line_MHz": 12.8}}}, "structure": {"cell": {"a": 12.627, "b": 11.615, "c": 6.708, "beta": 109.09}, "sites": [["Na", "4e", 0, 0.1119, 0.25], ["Cu", "4e", 0, 0.7782, 0.25], ["Zn", "8f", 0.1886, 0.4218, 0.2252], ["Cl", "8f", 0.1225, 0.2517, 0.0711], ["Cl", "8f", 0.1222, 0.0745, 0.6562], ["Cl", "8f", 0.1268, 0.4231, 0.5127]], "relaxed_in": "r²SCAN+rVV10", "starting_structure": "a calculated one from the Alexandria database"}, "ground_state": {"method": "r²SCAN+rVV10", "program": "dft", "energy_above_hull_meV_per_atom": 38, "magnetic_order": "none"}, "notes_on_the_results": {"notes": ["By Löwdin's projections, Cu's d orbitals hold 9.88 electrons, and dxy + dx²−y² − (dxz + dyz)/2 − dz² is +0.07, with z along the axis of Vzz. These counts move charge from anions to cations, so they compare only between sites with like neighbours, and to about 0.03 electron. A positive imbalance makes Vzz more positive, but uneven p orbitals, which aren't counted, often outweigh it.", "Where the asymmetry is near 1, Vzz's sign and axis say little."]}, "run_times": {"this_property": ["r²SCAN+rVV10 single point with electric field gradients (20 atoms, 90 k-points): 20 s on 16 vCPUs (Intel Xeon).", "r²SCAN+rVV10 single point (20 atoms, 90 k-points): 31 s on 16 vCPUs (Intel Xeon).", "Together these used 14 vCPU-minutes."]}}